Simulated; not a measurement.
{"material": "amorphous SiO₂/largely crystalline HfO₂ with an oxide layer of 75% Pr and 25% Ba", "family": "dipole layers between amorphous silica and largely crystalline hafnia", "design": {"dopant": "Ba", "codopant": "Pr", "share": 75}, "added_cations_1e14_per_cm2": {"Ba": 1.81, "Pr": 5.44}, "method": "Learned potentials made this structure. NEP89 quenched the two films, and PET-MAD relaxed them, and then, with every mass set to 25 u, melted the middle of the stack at 5000 K, held it at 3200 K for 4.5 ps, cooled it to 1400 K in 9 ps and then to 100 K, and relaxed it. r²SCAN in our DFT code at 500 eV (PAW, Γ point, dipole correction) then relaxed it for up to 12 steps, towards 0.12 eV/Å. Atoms tagged 0 stayed where the potentials put them, and those tagged 2 moved as one body. The undoped stacks' and crystalline oxides' values were calculated beforehand in our DFT code, with the same PAW files. A threshold shift is the vacuum step of a blank, which is the same stack with a layer of HfO₂, less this stack's. The learned potential is poor for open 4f shells, so it melted La in place of Pr, and only the DFT relaxation tells the two apart. There Pr is trivalent, with its 4f electrons held in the core, so their levels are left out of the gap.", "check_against_measurements": "This method missed its check: for six elements, differences between mean shifts were 0.32 V off, where 0.25 was allowed and predicting no change gives 0.44. That supports a large change's direction, and not its size. The other quantities are unchecked. No measured shift was compared for Ba. No measured shift was compared for Pr.", "limits": "There is no silicon channel, gate metal or fixed charge, and the layer was put at the interface by hand. The potentials have no explicit long-range electrostatics. PET-MAD's energies favour large dipoles more than r²SCAN's do, so it probably exaggerates differences between layers. The slab's free faces can set its gap. The melt's height is fixed by an assumed volume for each oxide, which the added thickness mostly repeats.", "note": "This is one small glass. Its step scatters from glass to glass by 0.6 to 1.2 V, depending on the layer, so only the mean of many is a prediction. A state's shares are as our DFT code divides it among the atoms, and another division would give other shares.", "caution": "Some of these results are doubtful; see the notes after them.", "zero_of_the_shifts": "The blank only adds HfO₂ to HfO₂, which should shift nothing, yet its vacuum step lies 0.26 ± 0.05 V from that of the stack with no layer, for an unknown cause. So the zero of these shifts is unsure by about that much, and those from the blank were mostly more negative than the measured ones.", "threshold_shift_of_all_cells_V": {"mean": -0.905, "standard_error": 0.081, "cells": 128, "mean_from_the_stack_with_no_layer": -0.641}, "r2SCAN": {"vacuum_step_hafnia_less_silica_eV": -0.969, "slab_gap_eV": 3.717, "highest_filled_state_shares": {"O": 0.93, "Si": 0.01, "Hf": 0.0, "Ba": 0.03, "Pr": 0.03}, "lowest_empty_state_shares": {"O": 0.4, "Si": 0.0, "Hf": 0.59, "Ba": 0.01, "Pr": 0.0}, "threshold_shift_V": -0.038, "largest_force_left_eV_per_angstrom": 0.109, "dopants": {"Ba": {"effective_coordination_number": 5.09, "oxygen_bond_angstrom": 2.643, "share_of_its_oxygens_on_Si": 0.7, "share_of_its_oxygens_on_Hf": 0.2}, "Pr": {"effective_coordination_number": 5.3, "oxygen_bond_angstrom": 2.395, "share_of_its_oxygens_on_Si": 0.5, "share_of_its_oxygens_on_Hf": 0.62}}, "Si_O_Si_bridges": 41, "oxygens_on_one_Si": 14, "O_O_bonds": 0}, "structure_from_the_learned_potentials": {"cell_angstrom": [10.5, 10.5, 30.0], "elements": "O Si O Si O O O O O O Si O Si O O O O Si O Si O O O Si O O Si O O O O Si Si Si O O Si O Si O O O O O O O Si Si Si O Si O Si Si O Si O O O O Si O Si Si O O O O O O Si O O Hf O O Hf Hf Hf Hf O Hf O O Hf O Hf Hf Hf Hf O Hf O O O Hf O O Hf Hf O O O O O O O O O O O Hf Hf O O O O O Hf O Hf Hf O Hf Hf O O O Hf O O O O O O O Hf O O O O O O O O Ba O Pr Pr O O O O Pr O Pr O O Ba Pr O O Pr", "tags": "0111001110100100101001000110011000001110001100011101000001111011111110112112122221121222211112211221122221221212112122212112111222211211111212111111111111111111111", "positions_angstrom": [[3.092, 1.121, 7.828], [0.472, 9.535, 10.476], [5.51, 5.803, 9.676], [8.125, 10.355, 10.569], [2.183, 6.984, 6.037], [3.866, 6.94, 8.078], [1.452, 2.021, 10.0], [10.263, 8.108, 10.194], [6.232, 7.692, 13.834], [9.058, 6.115, 8.746], [4.888, 8.552, 13.62], [5.565, 9.463, 7.67], [1.804, 0.98, 8.794], [2.349, 5.738, 12.812], [3.583, 2.873, 6.014], [0.832, 9.074, 6.676], [10.489, 1.398, 12.4], [8.568, 6.41, 7.236], [1.75, 10.015, 9.592], [7.041, 9.083, 8.231], [3.903, 4.361, 8.311], [9.706, 0.016, 10.178], [1.005, 6.893, 8.349], [4.42, 4.039, 6.797], [9.868, 6.897, 6.346], [7.977, 10.073, 12.128], [1.762, 1.629, 15.349], [9.535, 0.22, 5.668], [8.294, 2.97, 8.297], [9.978, 9.865, 14.281], [3.961, 7.686, 12.52], [8.001, 0.454, 6.2], [0.483, 0.132, 6.402], [3.167, 1.306, 6.223], [6.786, 10.088, 5.462], [8.024, 4.979, 6.613], [3.706, 6.177, 11.994], [7.514, 6.086, 11.506], [6.722, 2.999, 16.284], [7.524, 7.674, 7.478], [7.779, 2.079, 6.022], [0.487, 0.898, 7.849], [7.298, 9.146, 9.816], [2.124, 3.187, 14.947], [7.997, 10.326, 7.729], [5.934, 3.531, 7.004], [3.774, 6.914, 6.433], [8.018, 2.812, 9.901], [0.378, 2.428, 11.18], [1.778, 0.582, 14.114], [7.532, 3.424, 6.945], [5.004, 5.195, 12.087], [3.947, 5.738, 9.184], [5.308, 9.598, 6.073], [4.627, 8.132, 5.722], [0.841, 7.464, 6.825], [4.285, 0.281, 5.655], [10.454, 5.387, 13.551], [7.46, 1.315, 10.264], [0.876, 9.506, 12.06], [0.471, 0.067, 13.256], [4.343, 5.45, 5.969], [10.404, 6.636, 9.537], [6.313, 5.252, 10.989], [9.478, 2.992, 10.593], [0.32, 5.757, 10.839], [6.857, 3.724, 10.58], [3.063, 6.049, 10.476], [0.333, 1.776, 16.132], [1.712, 0.873, 5.591], [0.895, 5.15, 12.261], [7.867, 3.029, 15.123], [3.743, 3.152, 22.531], [6.474, 8.393, 19.08], [5.367, 6.545, 18.753], [8.943, 8.399, 24.486], [1.286, 8.34, 19.383], [10.24, 3.148, 24.114], [2.329, 8.4, 23.013], [4.992, 3.148, 24.115], [6.464, 10.148, 22.723], [6.57, 1.422, 19.225], [0.21, 3.652, 19.363], [8.992, 6.647, 22.528], [9.195, 10.085, 20.346], [8.943, 1.401, 24.485], [10.24, 6.647, 24.113], [10.241, 10.147, 24.114], [7.577, 1.398, 23.01], [1.501, 5.048, 18.792], [2.574, 8.375, 20.94], [3.97, 3.162, 20.367], [8.548, 7.298, 15.648], [8.992, 10.147, 22.528], [3.694, 8.401, 24.489], [6.628, 4.851, 19.154], [7.814, 6.714, 18.877], [3.694, 4.905, 24.49], [2.328, 4.901, 23.014], [4.01, 6.622, 20.351], [2.638, 6.83, 18.792], [0.884, 4.898, 24.536], [3.694, 1.401, 24.488], [8.944, 4.9, 24.486], [1.215, 6.65, 22.725], [0.128, 6.52, 19.199], [8.994, 3.148, 22.527], [6.137, 8.397, 24.534], [10.304, 1.248, 20.316], [6.465, 3.148, 22.725], [1.143, 4.969, 16.821], [4.991, 10.147, 24.115], [3.515, 3.649, 16.378], [7.785, 8.397, 20.84], [6.136, 1.398, 24.536], [5.041, 8.419, 20.524], [1.214, 3.148, 22.726], [1.215, 10.15, 22.726], [7.578, 4.898, 23.01], [7.85, 1.322, 20.897], [2.327, 1.399, 23.014], [9.068, 6.791, 20.432], [10.433, 9.658, 18.53], [7.577, 8.399, 23.011], [3.916, 10.214, 20.381], [2.881, 3.462, 18.408], [5.192, 4.906, 20.674], [3.743, 10.149, 22.53], [4.991, 6.647, 24.114], [6.464, 6.648, 22.723], [3.743, 6.651, 22.53], [8.109, 4.931, 20.818], [5.118, 1.42, 20.696], [0.886, 8.398, 24.538], [2.576, 9.9, 18.871], [2.622, 1.488, 20.707], [9.223, 2.967, 20.472], [6.8, 4.472, 17.042], [5.379, 3.156, 18.889], [0.886, 1.397, 24.538], [5.248, 10.298, 18.758], [6.136, 4.897, 24.536], [2.586, 4.902, 20.731], [5.048, 10.126, 13.285], [7.068, 10.492, 15.127], [8.672, 7.623, 12.959], [7.804, 10.112, 18.883], [10.056, 3.992, 15.445], [1.301, 1.345, 18.546], [5.206, 2.817, 15.615], [7.913, 3.102, 19.041], [6.417, 8.6, 17.072], [2.915, 1.309, 16.459], [6.826, 1.097, 13.347], [4.132, 8.471, 15.103], [6.243, 6.635, 15.912], [6.775, 1.638, 17.185], [1.158, 3.597, 11.962], [2.076, 6.957, 15.246], [5.024, 10.406, 16.3], [3.979, 5.449, 15.972], [10.344, 8.447, 20.818], [8.72, 9.41, 16.342]]}, "structure_after_r2SCAN": {"cell_angstrom": [10.5, 10.5, 30.0], "elements": "O Si O Si O O O O O O Si O Si O O O O Si O Si O O O Si O O Si O O O O Si Si Si O O Si O Si O O O O O O O Si Si Si O Si O Si Si O Si O O O O Si O Si Si O O O O O O Si O O Hf O O Hf Hf Hf Hf O Hf O O Hf O Hf Hf Hf Hf O Hf O O O Hf O O Hf Hf O O O O O O O O O O O Hf Hf O O O O O Hf O Hf Hf O Hf Hf O O O Hf O O O O O O O Hf O O O O O O O O Ba O Pr Pr O O O O Pr O Pr O O Ba Pr O O Pr", "tags": "0111001110100100101001000110011000001110001100011101000001111011111110112112122221121222211112211221122221221212112122212112111222211211111212111111111111111111111", "positions_angstrom": [[3.092, 1.121, 7.828], [0.481, 9.533, 10.468], [5.504, 5.827, 9.688], [8.129, 10.368, 10.548], [2.183, 6.984, 6.037], [3.866, 6.94, 8.078], [1.425, 2.016, 10.003], [10.286, 8.092, 10.215], [6.133, 7.762, 13.574], [9.058, 6.115, 8.746], [4.773, 8.598, 13.402], [5.565, 9.463, 7.67], [1.804, 0.98, 8.794], [2.332, 5.736, 12.777], [3.583, 2.873, 6.014], [0.832, 9.074, 6.676], [10.43, 1.389, 12.386], [8.568, 6.41, 7.236], [1.753, 10.008, 9.568], [7.041, 9.083, 8.231], [3.903, 4.361, 8.311], [9.705, -0.001, 10.145], [1.005, 6.893, 8.349], [4.42, 4.039, 6.797], [9.868, 6.897, 6.346], [7.969, 10.148, 12.107], [1.72, 1.731, 15.293], [9.535, 0.22, 5.668], [8.294, 2.97, 8.297], [10.038, 9.827, 14.285], [3.881, 7.733, 12.291], [8.001, 0.454, 6.2], [0.483, 0.132, 6.402], [3.167, 1.306, 6.223], [6.786, 10.088, 5.462], [8.024, 4.979, 6.613], [3.663, 6.175, 11.933], [7.54, 5.99, 11.523], [6.615, 3.047, 15.927], [7.524, 7.674, 7.478], [7.779, 2.079, 6.022], [0.487, 0.898, 7.849], [7.301, 9.145, 9.814], [2.058, 3.301, 14.99], [7.997, 10.326, 7.729], [5.934, 3.531, 7.004], [3.774, 6.914, 6.433], [7.99, 2.816, 9.894], [0.344, 2.421, 11.182], [1.782, 0.687, 14.046], [7.532, 3.424, 6.945], [4.969, 5.204, 12.073], [3.947, 5.738, 9.184], [5.308, 9.598, 6.073], [4.627, 8.132, 5.722], [0.841, 7.464, 6.825], [4.285, 0.281, 5.655], [10.409, 5.479, 13.441], [7.431, 1.311, 10.219], [0.898, 9.543, 12.043], [0.472, 0.084, 13.248], [4.343, 5.45, 5.969], [10.406, 6.631, 9.527], [6.294, 5.239, 10.996], [9.438, 2.989, 10.606], [0.338, 5.699, 10.768], [6.794, 3.694, 10.56], [3.012, 5.977, 10.436], [0.236, 1.808, 15.99], [1.712, 0.873, 5.591], [0.886, 5.157, 12.21], [7.74, 3.054, 14.754], [3.394, 3.289, 22.228], [6.1, 8.536, 18.798], [4.994, 6.718, 18.449], [8.594, 8.536, 24.183], [0.909, 8.458, 19.12], [9.891, 3.284, 23.811], [1.98, 8.537, 22.71], [4.643, 3.285, 23.812], [6.115, 10.285, 22.42], [6.235, 1.513, 18.876], [-0.25, 3.776, 19.038], [8.643, 6.784, 22.225], [8.841, 10.23, 20.066], [8.594, 1.538, 24.182], [9.891, 6.784, 23.81], [9.892, 10.284, 23.812], [7.228, 1.535, 22.707], [1.068, 5.162, 18.495], [2.212, 8.457, 20.645], [3.564, 3.306, 20.014], [8.34, 7.407, 15.472], [8.643, 10.284, 22.225], [3.345, 8.538, 24.186], [6.274, 5.006, 18.794], [7.44, 6.807, 18.564], [3.345, 5.042, 24.187], [1.979, 5.038, 22.711], [3.623, 6.756, 20.023], [2.25, 6.952, 18.463], [0.535, 5.035, 24.233], [3.345, 1.538, 24.185], [8.595, 5.037, 24.184], [0.866, 6.787, 22.422], [-0.232, 6.64, 19.023], [8.645, 3.285, 22.224], [5.788, 8.534, 24.231], [9.917, 1.399, 20.065], [6.116, 3.284, 22.422], [0.586, 5.242, 16.603], [4.642, 10.284, 23.812], [3.62, 3.605, 16.407], [7.405, 8.533, 20.532], [5.787, 1.535, 24.234], [4.658, 8.559, 20.231], [0.866, 3.285, 22.424], [0.866, 10.287, 22.423], [7.229, 5.035, 22.707], [7.466, 1.437, 20.596], [1.978, 1.536, 22.711], [8.674, 6.925, 20.144], [10.068, 9.797, 18.248], [7.228, 8.536, 22.708], [3.569, 10.358, 20.067], [2.387, 3.546, 18.2], [4.834, 4.973, 20.273], [3.394, 10.286, 22.227], [4.642, 6.784, 23.811], [6.115, 6.785, 22.42], [3.394, 6.788, 22.227], [7.729, 5.083, 20.527], [4.754, 1.626, 20.292], [0.537, 8.535, 24.235], [2.197, 10.022, 18.645], [2.263, 1.622, 20.447], [8.809, 3.109, 20.188], [6.625, 4.533, 16.671], [4.86, 3.298, 18.278], [0.537, 1.534, 24.235], [4.9, 10.397, 18.435], [5.787, 5.034, 24.233], [2.224, 5.056, 20.449], [4.882, 10.193, 13.138], [6.972, 10.63, 14.884], [8.632, 7.68, 12.901], [7.449, 10.255, 18.606], [9.95, 3.959, 15.144], [0.948, 1.47, 18.34], [5.122, 2.75, 15.26], [7.401, 3.258, 18.849], [6.199, 8.744, 16.802], [2.848, 1.356, 16.405], [6.644, 1.229, 13.082], [4.041, 8.458, 14.886], [6.086, 6.768, 15.672], [6.704, 1.749, 16.911], [1.11, 3.582, 11.997], [1.946, 6.967, 15.204], [4.883, 10.49, 15.91], [3.852, 5.427, 15.95], [9.969, 8.598, 20.546], [8.511, 9.537, 16.174]]}, "notes_on_the_results": {"known_limit": "Where our DFT code holds a lanthanide's 4f shell in the core, it uses pslibrary's PAW files with an added f projector. That projector was set by agreement with VASP, so a repeat in VASP isn't wholly independent. "}, "run_times": ["melt and quench of 2 cells with the learned potential PET-MAD, 64 runs (163 atoms): 4,009 to 5,451 s each on 4 vCPUs (AMD EPYC).", "r²SCAN relaxation in our DFT code, 128 runs (163 atoms): 138 to 1,197 s each on 16 vCPUs (AMD EPYC, Intel Xeon).", "HSE06 single point in our DFT code, 4 runs (163 atoms): 580 to 788 s each on 16 vCPUs (AMD EPYC)."]}